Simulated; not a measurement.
{"formula": "LaCrN2H", "space_group": "P4/mmm", "property": "magnetic ground state among collinear orders", "method": {"name": "r²SCAN", "program": "dft", "known_error": "On metals of V to Ni other than oxides and halides in our tests, it told rightly whether a magnet has a net moment or is an antiferromagnet in 82 of 96, made strong magnets' net moments 14% too large on average, and gave moments to 13 of 22 that have no magnetic order. Its competing phases and elements may have used any of our builds. Put on one zero, their energies agreed within 0.13 meV per atom in nine of ten, but about one magnetic run in fifty ended in another state."}, "notes": ["The moments are spins alone, and a site's is that within a sphere whose radius is about 0.4 of its atom's shortest bond.", "Plain r²SCAN's moments in the antiferromagnetic metals that we tested were about right where the measured ones are large, but 1 to 2 μB too high where those are about 2 μB or less. Plain r²SCAN also gives moments, small or large, to many metals that have no magnetic order."], "caution": "Some of these results are doubtful; see the notes after them.", "values": {"magnetic_order": "antiferromagnetic", "kind_of_order_is_decided_in_this_method": true, "net_moment_μB_per_formula_unit": 0.0, "site_moments_μB": {"Cr": [1.3, -1.3]}, "list_of_orders": [{"order": "the ground state's order (spins opposed in all of the Cr–Cr pairs at 3.60 Å and all at 3.91 Å)", "energy_meV_per_magnetic_atom": -133}, {"order": "spins opposed in half of the Cr–Cr pairs at 3.60 Å and all at 3.91 Å", "energy_meV_per_magnetic_atom": -123}, {"order": "spins opposed in none of the Cr–Cr pairs at 3.60 Å and all at 3.91 Å", "energy_meV_per_magnetic_atom": -104}, {"order": "spins opposed in none of the Cr–Cr pairs at 3.60 Å and half at 3.91 Å", "energy_meV_per_magnetic_atom": -60}, {"order": "parallel spins (1.7 μB on Cr)", "energy_meV_per_magnetic_atom": 0}]}, "structure": {"cell": {"a": 3.89, "c": 3.599}, "sites": [["La", "1a", 0, 0, 0], ["Cr", "1d", 0.5, 0.5, 0.5], ["N", "2e", 0, 0.5, 0.5], ["H", "1c", 0.5, 0.5, 0]], "relaxed_in": "r²SCAN", "starting_structure": "a calculated one, made by putting other elements into a structure from the Materials Project or the Crystallography Open Database and relaxing it with the learned potential PET-OMat"}, "ground_state": {"method": "r²SCAN", "program": "dft", "energy_above_hull_meV_per_atom": 90}, "notes_on_the_results": {"notes": ["By their coarse meshes of k-points, the list's energies can be several meV off.", "Spins are opposed in all of the Cr–Cr pairs at 3.60 Å and in all at 3.89 Å. The spins form alternating (111) layers, 2.2 Å apart. The pairs that N bridges at over 140° are Cr–N–Cr at 3.89 Å (180°), all opposed.", "This is the lowest state found from 16 collinear starts. The list's distances and energies, per Cr, are from rougher runs with fewer k-points, on the structure relaxed from parallel spins. With the two compared states relaxed and with the full k-points, this state lies 139 meV per Cr below parallel spins. The list leaves out further states, from −11.4 up."]}}